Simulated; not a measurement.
{"formula": "LaMoO4Cl", "space_group": "C2/m", "property": "Bader charges", "method": {"name": "r²SCAN, with Bader's analysis of the density", "program": "our DFT code", "known_error": "In our tests on over 100 crystals, our DFT code's and VASP's mean charges of an element differed by 0.01 e in the median, and by about 0.3 e at most, in perchlorates, where our DFT code's match a calculation with all the electrons."}, "notes": ["Sites are numbered by element in the order of the structure's list, and are given only where an element's atoms differ by 0.05 e or more.", "A Bader charge is not an oxidation state: in a salt it's usually smaller, and in an alloy it also counts how the atoms share the space.", "Our own script averages the atoms' charges, and gives any maximum of the density on a bond between two like atoms of a non-metal or metalloid to those atoms.", "The remaining notes are on the crystal's structure and ground state.", "In a wide-gap oxide of Ti, V, Nb, Ta, Mo or W, the gap in r²SCAN is typically 0 to 15% below the measured edge of absorption, by our tests."], "caution": "The crystal's structure or ground state is in some doubt; see the notes after the results.", "values": {"mean_charges_e": {"La": 2.27, "Mo": 2.75, "O": -1.07, "Cl": -0.74}, "charges_of_unlike_sites_e": {"O1": -1.03, "O2": -1.04, "O3": -1.11}, "mean_basin_volumes_Å3": {"La": 18.6, "Mo": 11.2, "O": 17.4, "Cl": 33.3}}, "structure": {"cell": {"a": 10.615, "b": 7.593, "c": 7.087, "beta": 106.29}, "sites": [["La", "4i", 0.2234, 0, 0.1213], ["Mo", "4i", 0.3634, 0, 0.7355], ["O", "4i", 0.2942, 0, 0.481], ["O", "4i", 0.4655, 0, 0.2102], ["O", "8j", 0.1922, 0.3182, 0.1491], ["Cl", "4i", 0.0149, 0, 0.7626]], "relaxed_in": "r²SCAN", "starting_structure": "a calculated one from the Open Quantum Materials Database"}, "ground_state": {"method": "r²SCAN", "program": "our DFT code", "energy_above_hull_meV_per_atom": 21, "magnetic_order": "none"}, "notes_on_the_results": {"notes": ["The basins leave out 3% of the cell, where the density is under 0.001 electrons per bohr³.", "The remaining notes are on the crystal's structure and ground state.", "The crystal lies 21 meV per atom above another structure of this formula, one from the Materials Project in space group P2_1/c."]}, "run_times": {"this_property": ["Our DFT code, r²SCAN single point with Bader charges (14 atoms, 144 k-points): 45 s on 4 vCPUs (Intel Xeon)."]}}